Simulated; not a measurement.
{"pair": "Sc–Ba", "atomic_numbers": [21, 56], "series": ["Short-range repulsion between Sc and another atom", "Short-range repulsion between Ba and another atom"], "about": "The energy of two neutral atoms as they're pushed together, over that of the separate atoms in the same method. It sets how an ion scatters and slows in plasma etching, sputtering and implantation. Each value is that of the lowest electronic state found with the nuclei at rest. A real collision can be too fast to stay in that state, and can eject electrons, and in a solid the neighbours change the last few eV.", "method": "All-electron calculations in PySCF, spin-unrestricted, with scalar relativity (spin-free X2C), Gaussian nuclei, density fitting and no spin–orbit coupling. The basis is Dyall's uncontracted all-electron triple-zeta one, to which we added even-tempered diffuse functions, and d and f functions in its gaps. It has no counterpoise correction. Of the functionals, r²SCAN is the main one, and only ωB97M-V has a term for dispersion.", "search": "At each distance r²SCAN searched the spins and the numbers of filled σ, π, δ and φ orbitals, in the like double-zeta basis, with real orbitals and the symmetry C2v. It moved one electron at a time, tried the neighbouring distances' configurations and orbitals, and tried opposite spins on the two atoms. The other methods ranked up to twelve of its configurations within 2 eV of its lowest, in that basis. Its own lowest few and each of theirs were then run in the triple-zeta basis, where each method gives its lowest. They all start from r²SCAN's orbitals, so they can miss a state that it puts higher or lacks, as where Hartree–Fock would part the two spins further, or slide into another of the same symmetry. No solution's stability was tested, so one may be a saddle point, and too high. For each free atom, up to eight within 2 eV were run in every method. A d-block atom was also run from every high-spin filling of its s and d orbitals, and of their hybrids. Under about 100 eV, Hartree–Fock then made a like search of its own for the pair, and gives the lower of its two results. MP2 and CCSD(T) weren't run on that search's states.", "correlated_methods": "CCSD(T) is unrestricted MP2 in the triple-zeta basis, plus the difference between CCSD(T) and MP2 in the double-zeta one, without its highest empty orbitals. For the pair it's the lowest over the configurations that are lowest in r²SCAN, ωB97M-V or MP2. A run with an amplitude over 0.6 has broken down, and isn't counted, for the pair or for an atom. CCSD(T) also needs the same Hartree–Fock determinant in both bases. So under 100 eV it isn't given where a jump in the difference between their MP2 correlation energies suggests otherwise, as at about 0.2% of points. MP2 and CCSD(T) correlate the outer 31 of the 77 electrons, and are given only at distances where a gap still lies between those and the rest. In MP2 tests of four heavy pairs that freeze shallow shells, that raised the repulsion by up to 4% at 20 to 110 eV, and by up to 16% at a few eV.", "formulas": "ZBL, Kr–C and Molière aren't calculations of this pair. They're the general screened Coulomb formulas that simulators of sputtering and implantation use, with the last two on Firsov's screening length, as in SDTrimSP's manual (Mutzke et al., report IPP 2019-02).", "numerical_checks": "A sample of 89 pairs was searched again, about twice as widely. Atoms with open d shells are the hardest to search, and there is one such atom in 39 of those pairs, and two in 14. Of the sample's 1845 distances, the second search was over 0.05 eV lower at 5 (at worst by 0.08 eV, for Mg–La at 2.2 Å, or 4% of its energy of 2.11 eV), and the first at 4 (at worst by 0.12 eV, for Br–Zr at 2 Å, or 7.1% of its energy of -1.67 eV). At 24 test geometries of 12 pairs, a much finer grid, exact integrals on the same density, and dropping fewer nearly dependent functions each moved r²SCAN's repulsion by at most 0.004 eV, and at most 0.7%.", "lab_check": "This sort of pair hasn't been checked against measurements, which we have only for pairs of noble gases. Pairs of noble gases missed our check against 26 curves of 14 pairs, which were fitted to the scattering of fast beams between 1954 and 1974, and mostly come from one review (Leonas, Sov. Phys. Usp. 15, 266 (1973)). At the middles of those curves, from 0.4 to 78 eV, r²SCAN's closest approach is off by a mean 5.4% (the mark was 5%, the signed mean is +3.7% and the worst 13%), CCSD(T)'s by 5.4% and the ZBL formula's by 9.7%. In its changes between pairs, of a mean 0.61 Å, r²SCAN is off by 21% (the mark was a third), with the right sign in 219 of the 222 over 0.1 Å.", "doubts": ["Some of these results are doubtful; see the notes after them."], "free_atoms_in_r²SCAN": {"Sc": {"spin": 1, "highest_filled_level_eV": -3.69}, "Ba": {"spin": 0, "highest_filled_level_eV": -3.21}}, "energies_eV": [{"distance_Å": 0.25, "r²SCAN": 11690.8, "LDA": 11664.6, "PBE0": 11686.5, "ωB97M-V": 11692.6, "Hartree–Fock": 11712.3, "ZBL": 11856.7, "Kr–C": 11402.6, "Molière": 11495.8}, {"distance_Å": 0.3, "r²SCAN": 7513.2, "LDA": 7493.1, "PBE0": 7510.4, "ωB97M-V": 7515.2, "Hartree–Fock": 7529.8, "ZBL": 7652.7, "Kr–C": 7385.6, "Molière": 7736.5}, {"distance_Å": 0.35, "r²SCAN": 5077.2, "LDA": 5060.0, "PBE0": 5075.8, "ωB97M-V": 5080.2, "Hartree–Fock": 5094.8, "ZBL": 5158.2, "Kr–C": 4983.8, "Molière": 5446.8}, {"distance_Å": 0.4, "r²SCAN": 3579.9, "LDA": 3564.5, "PBE0": 3579.1, "ωB97M-V": 3583.0, "Hartree–Fock": 3597.5, "MP2": 3591.1, "CCSD(T)": 3592.1, "ZBL": 3596.6, "Kr–C": 3470.4, "Molière": 3957.3}, {"distance_Å": 0.45, "r²SCAN": 2613.3, "LDA": 2599.4, "PBE0": 2612.8, "ωB97M-V": 2616.2, "Hartree–Fock": 2630.5, "MP2": 2623.9, "CCSD(T)": 2624.7, "ZBL": 2576.9, "Kr–C": 2478.5, "Molière": 2940.7}, {"distance_Å": 0.5, "r²SCAN": 1926.8, "LDA": 1914.7, "PBE0": 1926.3, "ωB97M-V": 1929.7, "Hartree–Fock": 1942.7, "MP2": 1936.0, "CCSD(T)": 1937.1, "ZBL": 1887.7, "Kr–C": 1807.6, "Molière": 2221.9}, {"distance_Å": 0.6, "r²SCAN": 1066.3, "LDA": 1057.8, "PBE0": 1066.5, "ωB97M-V": 1069.4, "Hartree–Fock": 1079.9, "MP2": 1073.5, "CCSD(T)": 1074.8, "ZBL": 1067.1, "Kr–C": 1011.5, "Molière": 1313.7}, {"distance_Å": 0.7, "r²SCAN": 633.7, "LDA": 626.6, "PBE0": 634.6, "ωB97M-V": 636.8, "Hartree–Fock": 649.0, "MP2": 640.1, "CCSD(T)": 642.0, "ZBL": 635.7, "Kr–C": 596.4, "Molière": 802.1}, {"distance_Å": 0.8, "r²SCAN": 404.0, "LDA": 398.0, "PBE0": 405.2, "ωB97M-V": 407.1, "Hartree–Fock": 419.3, "MP2": 409.2, "CCSD(T)": 411.7, "ZBL": 393.6, "Kr–C": 365.6, "Molière": 500.7}, {"distance_Å": 0.9, "r²SCAN": 269.7, "LDA": 264.7, "PBE0": 271.0, "ωB97M-V": 272.6, "Hartree–Fock": 284.3, "MP2": 273.9, "CCSD(T)": 276.5, "ZBL": 251.2, "Kr–C": 230.8, "Molière": 317.7}, {"distance_Å": 1.0, "r²SCAN": 181.9, "LDA": 177.7, "PBE0": 183.1, "ωB97M-V": 184.6, "Hartree–Fock": 194.5, "MP2": 185.8, "CCSD(T)": 187.7, "ZBL": 164.4, "Kr–C": 148.9, "Molière": 204.1}, {"distance_Å": 1.1, "r²SCAN": 121.2, "LDA": 117.9, "PBE0": 122.4, "ωB97M-V": 123.7, "Hartree–Fock": 132.0, "MP2": 124.4, "CCSD(T)": 125.9, "ZBL": 109.9, "Kr–C": 97.67, "Molière": 132.5}, {"distance_Å": 1.2, "r²SCAN": 82.38, "LDA": 79.63, "PBE0": 83.3, "ωB97M-V": 84.68, "Hartree–Fock": 91.06, "MP2": 85.15, "CCSD(T)": 86.36, "ZBL": 74.85, "Kr–C": 64.9, "Molière": 86.72}, {"distance_Å": 1.3, "r²SCAN": 56.62, "LDA": 54.39, "PBE0": 57.47, "ωB97M-V": 58.79, "Hartree–Fock": 64.2, "MP2": 59.04, "CCSD(T)": 60.17, "ZBL": 51.87, "Kr–C": 43.57, "Molière": 57.15}, {"distance_Å": 1.4, "r²SCAN": 39.38, "LDA": 37.54, "PBE0": 40.22, "ωB97M-V": 41.54, "Hartree–Fock": 46.3, "MP2": 41.43, "ZBL": 36.51, "Kr–C": 29.48, "Molière": 37.89}, {"distance_Å": 1.5, "r²SCAN": 27.27, "LDA": 25.44, "PBE0": 27.95, "ωB97M-V": 29.01, "Hartree–Fock": 33.87, "MP2": 29.32, "CCSD(T)": 29.99, "ZBL": 26.07, "Kr–C": 20.08, "Molière": 25.25}, {"distance_Å": 1.6, "r²SCAN": 18.62, "LDA": 17.07, "PBE0": 19.28, "ωB97M-V": 20.32, "Hartree–Fock": 24.63, "MP2": 20.33, "CCSD(T)": 21.1, "ZBL": 18.86, "Kr–C": 13.75, "Molière": 16.9}, {"distance_Å": 1.8, "r²SCAN": 8.299, "LDA": 7.204, "PBE0": 8.951, "ωB97M-V": 9.909, "Hartree–Fock": 13.23, "MP2": 9.932, "CCSD(T)": 10.48, "ZBL": 10.23, "Kr–C": 6.532, "Molière": 7.66}, {"distance_Å": 2.0, "r²SCAN": 3.333, "LDA": 2.556, "PBE0": 3.995, "ωB97M-V": 4.717, "Hartree–Fock": 7.278, "MP2": 5.005, "CCSD(T)": 5.295, "ZBL": 5.766, "Kr–C": 3.146, "Molière": 3.515}, {"distance_Å": 2.2, "r²SCAN": 1.097, "LDA": 0.417, "PBE0": 1.644, "ωB97M-V": 2.257, "Hartree–Fock": 4.356, "MP2": 2.772, "CCSD(T)": 2.712, "ZBL": 3.355, "Kr–C": 1.531, "Molière": 1.629}, {"distance_Å": 2.4, "r²SCAN": -0.059, "LDA": -0.555, "PBE0": 0.496, "ωB97M-V": 1.246, "Hartree–Fock": 2.702, "MP2": 1.563, "CCSD(T)": 1.348, "ZBL": 2.0, "Kr–C": 0.752, "Molière": 0.761}, {"distance_Å": 2.6, "r²SCAN": -0.618, "LDA": -0.987, "PBE0": -0.041, "ωB97M-V": 0.755, "Hartree–Fock": 1.708, "MP2": 1.508, "CCSD(T)": 0.88, "ZBL": 1.215, "Kr–C": 0.372, "Molière": 0.358}], "closest_approach": {"about": "The turning point of a head-on collision with that energy in the centre-of-mass frame, by interpolating each method's energies.", "values": [{"energy_eV": 1, "distance_Å": {"r²SCAN": 2.212, "LDA": 2.128, "PBE0": 2.297, "ωB97M-V": 2.484, "CCSD(T)": 2.528, "ZBL": 2.68, "Kr–C": 2.319, "Molière": 2.328}, "formulas'_errors_in_%_of_r²SCAN's_distance": {"ZBL": 21.1, "Kr–C": 4.8, "Molière": 5.2}, "of_the_methods_but_Hartree–Fock": {"spread_in_%_of_r²SCAN's_distance": 18.1, "against_ZBL": "all stop the atoms closer together"}}, {"energy_eV": 3, "distance_Å": {"r²SCAN": 2.022, "LDA": 1.972, "PBE0": 2.068, "ωB97M-V": 2.12, "Hartree–Fock": 2.355, "MP2": 2.173, "CCSD(T)": 2.17, "ZBL": 2.243, "Kr–C": 2.013, "Molière": 2.041}, "formulas'_errors_in_%_of_r²SCAN's_distance": {"ZBL": 10.9, "Kr–C": -0.4, "Molière": 1.0}, "of_the_methods_but_Hartree–Fock": {"spread_in_%_of_r²SCAN's_distance": 9.9, "against_ZBL": "all stop the atoms closer together"}}, {"energy_eV": 10, "distance_Å": {"r²SCAN": 1.755, "LDA": 1.726, "PBE0": 1.772, "ωB97M-V": 1.797, "Hartree–Fock": 1.891, "MP2": 1.798, "CCSD(T)": 1.814, "ZBL": 1.808, "Kr–C": 1.685, "Molière": 1.732}, "formulas'_errors_in_%_of_r²SCAN's_distance": {"ZBL": 3.0, "Kr–C": -4.0, "Molière": -1.3}, "of_the_methods_but_Hartree–Fock": {"spread_in_%_of_r²SCAN's_distance": 5.0, "against_ZBL": "they disagree on the sign"}}, {"energy_eV": 30, "distance_Å": {"r²SCAN": 1.474, "LDA": 1.458, "PBE0": 1.481, "ωB97M-V": 1.491, "Hartree–Fock": 1.538, "MP2": 1.494, "CCSD(T)": 1.5, "ZBL": 1.458, "Kr–C": 1.395, "Molière": 1.457}, "formulas'_errors_in_%_of_r²SCAN's_distance": {"ZBL": -1.1, "Kr–C": -5.3, "Molière": -1.1}, "of_the_methods_but_Hartree–Fock": {"spread_in_%_of_r²SCAN's_distance": 2.8, "against_ZBL": "all stop the atoms farther apart"}}, {"energy_eV": 100, "distance_Å": {"r²SCAN": 1.149, "LDA": 1.141, "PBE0": 1.152, "ωB97M-V": 1.156, "Hartree–Fock": 1.174, "MP2": 1.157, "CCSD(T)": 1.16, "ZBL": 1.124, "Kr–C": 1.094, "Molière": 1.166}, "formulas'_errors_in_%_of_r²SCAN's_distance": {"ZBL": -2.2, "Kr–C": -4.8, "Molière": 1.5}, "of_the_methods_but_Hartree–Fock": {"spread_in_%_of_r²SCAN's_distance": 1.7, "against_ZBL": "all stop the atoms farther apart"}}, {"energy_eV": 300, "distance_Å": {"r²SCAN": 0.873, "LDA": 0.869, "PBE0": 0.874, "ωB97M-V": 0.876, "Hartree–Fock": 0.886, "MP2": 0.877, "CCSD(T)": 0.879, "ZBL": 0.86, "Kr–C": 0.842, "Molière": 0.913}, "formulas'_errors_in_%_of_r²SCAN's_distance": {"ZBL": -1.5, "Kr–C": -3.5, "Molière": 4.5}, "of_the_methods_but_Hartree–Fock": {"spread_in_%_of_r²SCAN's_distance": 1.2, "against_ZBL": "all stop the atoms farther apart"}}, {"energy_eV": 1000, "distance_Å": {"r²SCAN": 0.612, "LDA": 0.61, "PBE0": 0.612, "ωB97M-V": 0.612, "Hartree–Fock": 0.614, "MP2": 0.613, "CCSD(T)": 0.613, "ZBL": 0.612, "Kr–C": 0.602, "Molière": 0.655}, "formulas'_errors_in_%_of_r²SCAN's_distance": {"ZBL": 0.1, "Kr–C": -1.6, "Molière": 7.0}, "of_the_methods_but_Hartree–Fock": {"spread_in_%_of_r²SCAN's_distance": 0.5, "against_ZBL": "they disagree on the sign"}}, {"energy_eV": 3000, "distance_Å": {"r²SCAN": 0.4277, "LDA": 0.4269, "PBE0": 0.4277, "ωB97M-V": 0.4278, "Hartree–Fock": 0.4286, "MP2": 0.4285, "CCSD(T)": 0.4285, "ZBL": 0.4267, "Kr–C": 0.4212, "Molière": 0.4465}, "formulas'_errors_in_%_of_r²SCAN's_distance": {"ZBL": -0.2, "Kr–C": -1.5, "Molière": 4.4}, "of_the_methods_but_Hartree–Fock": {"spread_in_%_of_r²SCAN's_distance": 0.4, "against_ZBL": "all stop the atoms farther apart"}}]}, "momentum_transfer_cross_section": {"about": "The classical scattering integral of 1 − cos θ over the impact area, at that energy in the centre-of-mass frame, by our own quadrature. A calculated curve counts only where it's positive, so the pair's attraction is left out. The nuclear stopping is the energy that the moving atom loses to one at rest, integrated over the impact area, and so is that area times half its loss in a head-on collision. It's for the elements' mean masses, and leaves out electronic stopping.", "values": [{"energy_eV": 100, "area_Å²": {"r²SCAN": 4.88, "LDA": 4.81, "PBE0": 4.9, "ZBL": 4.65, "Kr–C": 4.37, "Molière": 4.9}, "formulas'_errors_in_%_of_r²SCAN's_area": {"ZBL": -4.9, "Kr–C": -10.4, "Molière": 0.3}, "nuclear_stopping": {"Sc on Ba": {"energy_in_the_laboratory_eV": 133, "eV_Å²": {"r²SCAN": 241.0, "ZBL": 229.0}}, "Ba on Sc": {"energy_in_the_laboratory_eV": 405, "eV_Å²": {"r²SCAN": 736.0, "ZBL": 700.0}}}}, {"energy_eV": 300, "area_Å²": {"r²SCAN": 2.93, "LDA": 2.9, "PBE0": 2.94, "ZBL": 2.79, "Kr–C": 2.67, "Molière": 3.1}, "formulas'_errors_in_%_of_r²SCAN's_area": {"ZBL": -4.9, "Kr–C": -8.8, "Molière": 5.8}, "nuclear_stopping": {"Sc on Ba": {"energy_in_the_laboratory_eV": 398, "eV_Å²": {"r²SCAN": 434.0, "ZBL": 413.0}}, "Ba on Sc": {"energy_in_the_laboratory_eV": 1216, "eV_Å²": {"r²SCAN": 1330.0, "ZBL": 1260.0}}}}, {"energy_eV": 1000, "area_Å²": {"r²SCAN": 1.48, "LDA": 1.47, "PBE0": 1.48, "ZBL": 1.47, "Kr–C": 1.42, "Molière": 1.69}, "formulas'_errors_in_%_of_r²SCAN's_area": {"ZBL": -0.7, "Kr–C": -4.0, "Molière": 13.9}, "nuclear_stopping": {"Sc on Ba": {"energy_in_the_laboratory_eV": 1327, "eV_Å²": {"r²SCAN": 731.0, "ZBL": 726.0}}, "Ba on Sc": {"energy_in_the_laboratory_eV": 4055, "eV_Å²": {"r²SCAN": 2230.0, "ZBL": 2220.0}}}}, {"energy_eV": 3000, "area_Å²": {"r²SCAN": 0.754, "LDA": 0.751, "PBE0": 0.754, "ZBL": 0.748, "Kr–C": 0.727, "Molière": 0.843}, "formulas'_errors_in_%_of_r²SCAN's_area": {"ZBL": -0.8, "Kr–C": -3.5, "Molière": 11.9}, "nuclear_stopping": {"Sc on Ba": {"energy_in_the_laboratory_eV": 3982, "eV_Å²": {"r²SCAN": 1120.0, "ZBL": 1110.0}}, "Ba on Sc": {"energy_in_the_laboratory_eV": 12164, "eV_Å²": {"r²SCAN": 3410.0, "ZBL": 3380.0}}}}]}, "electronic_states": {"about": "In r²SCAN. The screening is the energy as a share of the bare nuclei's repulsion. The spin is the excess of electrons with one spin over those with the other, or 2S. Where S² is well over S(S + 1), the determinant mixes several spin states, and its spin needn't be the true ground state's. Other methods' spins are given where their lowest configuration's differs. A dipole is positive if the second atom's end is. The next configuration's energy is over the lowest's, and is given only where one that was run lies within 1 eV. It has to differ in its numbers of σ, π, δ or φ electrons, or of doubly filled orbitals.", "values": [{"distance_Å": 0.25, "screening": 0.173, "electrons": "30 σ, 31 π, 12 δ, 4 φ", "spin": 1, "S²": 0.76, "highest_filled_level_eV": -5.1, "dipole_D": 1.18, "next_configuration_eV": 0.49, "starts_tried": 19}, {"distance_Å": 0.3, "screening": 0.133, "electrons": "30 σ, 32 π, 12 δ, 3 φ", "spin": 1, "S²": 0.9, "highest_filled_level_eV": -5.23, "dipole_D": 1.82, "next_configuration_eV": 0.91, "starts_tried": 13}, {"distance_Å": 0.35, "screening": 0.105, "electrons": "30 σ, 32 π, 12 δ, 3 φ", "spin": 3, "S²": 3.76, "highest_filled_level_eV": -4.55, "dipole_D": -0.49, "starts_tried": 34}, {"distance_Å": 0.4, "screening": 0.0846, "electrons": "31 σ, 32 π, 12 δ, 2 φ", "spin": 1, "S²": 1.76, "highest_filled_level_eV": -5.22, "dipole_D": -1.89, "spin_in_other_methods": {"LDA": 3, "PBE0": 3, "ωB97M-V": 3, "Hartree–Fock": 3, "MP2": 3, "CCSD(T)": 3}, "next_configuration_eV": 0.96, "starts_tried": 29}, {"distance_Å": 0.45, "screening": 0.0694, "electrons": "31 σ, 32 π, 12 δ, 2 φ", "spin": 3, "S²": 3.76, "highest_filled_level_eV": -3.18, "dipole_D": -1.28, "spin_in_other_methods": {"ωB97M-V": 1, "Hartree–Fock": 1, "MP2": 1, "CCSD(T)": 1}, "next_configuration_eV": 0.29, "starts_tried": 26}, {"distance_Å": 0.5, "screening": 0.0569, "electrons": "31 σ, 34 π, 12 δ", "spin": 3, "S²": 3.75, "highest_filled_level_eV": -3.59, "dipole_D": -0.81, "starts_tried": 26}, {"distance_Å": 0.6, "screening": 0.0378, "electrons": "31 σ, 34 π, 12 δ", "spin": 3, "S²": 3.76, "highest_filled_level_eV": -3.38, "dipole_D": -1.52, "starts_tried": 18}, {"distance_Å": 0.7, "screening": 0.0262, "electrons": "30 σ, 35 π, 12 δ", "spin": 1, "S²": 0.75, "highest_filled_level_eV": -2.4, "dipole_D": -2.66, "spin_in_other_methods": {"Hartree–Fock": 3}, "starts_tried": 11}, {"distance_Å": 0.8, "screening": 0.0191, "electrons": "30 σ, 35 π, 12 δ", "spin": 1, "S²": 0.75, "highest_filled_level_eV": -3.28, "dipole_D": -0.38, "starts_tried": 13}, {"distance_Å": 0.9, "screening": 0.0143, "electrons": "30 σ, 35 π, 12 δ", "spin": 1, "S²": 0.76, "highest_filled_level_eV": -3.31, "dipole_D": 1.45, "starts_tried": 16}, {"distance_Å": 1.0, "screening": 0.0107, "electrons": "31 σ, 34 π, 12 δ", "spin": 3, "S²": 3.76, "highest_filled_level_eV": -3.31, "dipole_D": 2.32, "next_configuration_eV": 0.47, "starts_tried": 19}, {"distance_Å": 1.1, "screening": 0.00787, "electrons": "32 σ, 34 π, 11 δ", "spin": 3, "S²": 3.76, "highest_filled_level_eV": -3.25, "dipole_D": 2.11, "next_configuration_eV": 0.67, "starts_tried": 23}, {"distance_Å": 1.2, "screening": 0.00584, "electrons": "33 σ, 34 π, 10 δ", "spin": 5, "S²": 8.76, "highest_filled_level_eV": -3.23, "dipole_D": 0.43, "next_configuration_eV": 0.56, "starts_tried": 20}, {"distance_Å": 1.3, "screening": 0.00435, "electrons": "33 σ, 34 π, 10 δ", "spin": 5, "S²": 8.76, "highest_filled_level_eV": -3.65, "dipole_D": 0.39, "starts_tried": 21}, {"distance_Å": 1.4, "screening": 0.00326, "electrons": "33 σ, 34 π, 10 δ", "spin": 5, "S²": 8.76, "highest_filled_level_eV": -3.08, "dipole_D": 0.42, "spin_in_other_methods": {"ωB97M-V": 3, "MP2": 3}, "next_configuration_eV": 0.33, "starts_tried": 25}, {"distance_Å": 1.5, "screening": 0.00242, "electrons": "34 σ, 34 π, 9 δ", "spin": 3, "S²": 3.76, "highest_filled_level_eV": -3.14, "dipole_D": 0.56, "next_configuration_eV": 0.22, "starts_tried": 23}, {"distance_Å": 1.6, "screening": 0.00176, "electrons": "34 σ, 34 π, 9 δ", "spin": 3, "S²": 3.76, "highest_filled_level_eV": -2.77, "dipole_D": 0.54, "next_configuration_eV": 0.49, "starts_tried": 16}, {"distance_Å": 1.8, "screening": 0.000882, "electrons": "34 σ, 34 π, 9 δ", "spin": 3, "S²": 3.76, "highest_filled_level_eV": -2.38, "dipole_D": 0.92, "next_configuration_eV": 0.65, "starts_tried": 16}, {"distance_Å": 2.0, "screening": 0.000394, "electrons": "34 σ, 34 π, 9 δ", "spin": 3, "S²": 3.78, "highest_filled_level_eV": -2.31, "dipole_D": 2.15, "spin_in_other_methods": {"LDA": 1, "ωB97M-V": 1}, "next_configuration_eV": 0.34, "starts_tried": 19}, {"distance_Å": 2.2, "screening": 0.000142, "electrons": "34 σ, 34 π, 9 δ", "spin": 3, "S²": 3.83, "highest_filled_level_eV": -2.4, "dipole_D": 3.84, "spin_in_other_methods": {"LDA": 1, "PBE0": 1, "ωB97M-V": 1}, "next_configuration_eV": 0.03, "starts_tried": 19}, {"distance_Å": 2.4, "screening": -8.31e-06, "electrons": "35 σ, 34 π, 8 δ", "spin": 3, "S²": 3.8, "highest_filled_level_eV": -2.78, "dipole_D": 3.98, "spin_in_other_methods": {"ωB97M-V": 1, "Hartree–Fock": 1, "MP2": 1}, "next_configuration_eV": 0.19, "starts_tried": 18}, {"distance_Å": 2.6, "screening": -9.49e-05, "electrons": "35 σ, 34 π, 8 δ", "spin": 3, "S²": 3.91, "highest_filled_level_eV": -2.7, "dipole_D": 4.45, "spin_in_other_methods": {"Hartree–Fock": 1}, "next_configuration_eV": 0.28, "starts_tried": 20}]}, "convergence_with_the_basis": [{"distance_Å": 0.45, "r²SCAN_eV": {"double_zeta": 2659.5, "triple_zeta": 2613.3, "quadruple_zeta": 2603.9}, "triple_over_quadruple_in_%": 0.4}, {"distance_Å": 0.9, "r²SCAN_eV": {"double_zeta": 281.3, "triple_zeta": 269.7, "quadruple_zeta": 268.2}, "triple_over_quadruple_in_%": 0.6}, {"distance_Å": 1.5, "r²SCAN_eV": {"double_zeta": 28.1, "triple_zeta": 27.27, "quadruple_zeta": 27.06}, "triple_over_quadruple_in_%": 0.8}, {"distance_Å": 2.0, "r²SCAN_eV": {"double_zeta": 3.586, "triple_zeta": 3.333, "quadruple_zeta": 3.296}, "triple_over_quadruple_in_%": 1.1}], "against_VASP": {"about": "How close VASP's PAW files can come. These are other runs than those above: r²SCAN without spin and with Fermi smearing of 0.3 eV, for the pair and its atoms, so that both codes treat spin and occupations alike. The values are free energies. VASP had its PBE-made files, a cubic box of 11 Å and the stated cutoff. Its error is against PySCF with all electrons, and includes those of its frozen cores, its overlapping spheres, its cutoff and its box, and that of PySCF's basis. The box's reached 3.5% in tests with Cs, at 3 eV. VASP's error is given as a percentage only where the all-electron repulsion is over 3 eV. A null is a run that didn't converge or finish, as VASP's may not where its spheres overlap far.", "values": [{"distance_Å": 0.9, "all_electrons_eV": 269.7, "VASP_eV": {"Sc and Ba_sv at 400 eV": 141.0, "Sc_sv and Ba_sv at 400 eV": 290.1, "Sc_sv_GW and Ba_sv_GW at 900 eV": 289.8}, "error_in_%": {"Sc and Ba_sv at 400 eV": -47.7, "Sc_sv and Ba_sv at 400 eV": 7.5, "Sc_sv_GW and Ba_sv_GW at 900 eV": 7.4}}, {"distance_Å": 1.0, "all_electrons_eV": 182.4, "VASP_eV": {"Sc and Ba_sv at 400 eV": 109.5, "Sc_sv and Ba_sv at 400 eV": 207.8, "Sc_sv_GW and Ba_sv_GW at 900 eV": 191.4}, "error_in_%": {"Sc and Ba_sv at 400 eV": -40.0, "Sc_sv and Ba_sv at 400 eV": 13.9, "Sc_sv_GW and Ba_sv_GW at 900 eV": 4.9}}, {"distance_Å": 1.1, "all_electrons_eV": 121.8, "VASP_eV": {"Sc and Ba_sv at 400 eV": 87.56, "Sc_sv and Ba_sv at 400 eV": 149.3, "Sc_sv_GW and Ba_sv_GW at 900 eV": 127.5}, "error_in_%": {"Sc and Ba_sv at 400 eV": -28.1, "Sc_sv and Ba_sv at 400 eV": 22.6, "Sc_sv_GW and Ba_sv_GW at 900 eV": 4.7}}, {"distance_Å": 1.2, "all_electrons_eV": 83.29, "VASP_eV": {"Sc and Ba_sv at 400 eV": 71.34, "Sc_sv and Ba_sv at 400 eV": 107.0, "Sc_sv_GW and Ba_sv_GW at 900 eV": 86.46}, "error_in_%": {"Sc and Ba_sv at 400 eV": -14.3, "Sc_sv and Ba_sv at 400 eV": 28.5, "Sc_sv_GW and Ba_sv_GW at 900 eV": 3.8}}, {"distance_Å": 1.3, "all_electrons_eV": 57.97, "VASP_eV": {"Sc and Ba_sv at 400 eV": 57.37, "Sc_sv and Ba_sv at 400 eV": 75.62, "Sc_sv_GW and Ba_sv_GW at 900 eV": 59.48}, "error_in_%": {"Sc and Ba_sv at 400 eV": -1.0, "Sc_sv and Ba_sv at 400 eV": 30.4, "Sc_sv_GW and Ba_sv_GW at 900 eV": 2.6}}, {"distance_Å": 1.4, "all_electrons_eV": 40.02, "VASP_eV": {"Sc and Ba_sv at 400 eV": 44.84, "Sc_sv and Ba_sv at 400 eV": 52.68, "Sc_sv_GW and Ba_sv_GW at 900 eV": 40.65}, "error_in_%": {"Sc and Ba_sv at 400 eV": 12.0, "Sc_sv and Ba_sv at 400 eV": 31.6, "Sc_sv_GW and Ba_sv_GW at 900 eV": 1.6}}, {"distance_Å": 1.5, "all_electrons_eV": 27.65, "VASP_eV": {"Sc and Ba_sv at 400 eV": 33.69, "Sc_sv and Ba_sv at 400 eV": 36.09, "Sc_sv_GW and Ba_sv_GW at 900 eV": 27.9}, "error_in_%": {"Sc and Ba_sv at 400 eV": 21.8, "Sc_sv and Ba_sv at 400 eV": 30.5, "Sc_sv_GW and Ba_sv_GW at 900 eV": 0.9}}, {"distance_Å": 1.6, "all_electrons_eV": 19.03, "VASP_eV": {"Sc and Ba_sv at 400 eV": 24.31, "Sc_sv and Ba_sv at 400 eV": 24.36, "Sc_sv_GW and Ba_sv_GW at 900 eV": 19.14}, "error_in_%": {"Sc and Ba_sv at 400 eV": 27.7, "Sc_sv and Ba_sv at 400 eV": 28.0, "Sc_sv_GW and Ba_sv_GW at 900 eV": 0.5}}, {"distance_Å": 1.8, "all_electrons_eV": 8.643, "VASP_eV": {"Sc and Ba_sv at 400 eV": 11.41, "Sc_sv and Ba_sv at 400 eV": 10.77, "Sc_sv_GW and Ba_sv_GW at 900 eV": 8.68}, "error_in_%": {"Sc and Ba_sv at 400 eV": 32.0, "Sc_sv and Ba_sv at 400 eV": 24.6, "Sc_sv_GW and Ba_sv_GW at 900 eV": 0.4}}, {"distance_Å": 2.0, "all_electrons_eV": 3.493, "VASP_eV": {"Sc and Ba_sv at 400 eV": 4.671, "Sc_sv and Ba_sv at 400 eV": 4.473, "Sc_sv_GW and Ba_sv_GW at 900 eV": 3.532}, "error_in_%": {"Sc and Ba_sv at 400 eV": 33.7, "Sc_sv and Ba_sv at 400 eV": 28.0, "Sc_sv_GW and Ba_sv_GW at 900 eV": 1.1}}, {"distance_Å": 2.2, "all_electrons_eV": 1.086, "VASP_eV": {"Sc and Ba_sv at 400 eV": 1.542, "Sc_sv and Ba_sv at 400 eV": 1.598, "Sc_sv_GW and Ba_sv_GW at 900 eV": 1.129}}]}, "notes_on_the_results": {"doubts": ["CCSD(T) isn't given at 1.4 Å, where its two bases seem to have ended in unlike determinants.", "At 2, 2.2, 2.4 Å a coupled-cluster amplitude is over 0.25, so one determinant describes the pair poorly, and MP2 and CCSD(T) are less sure there."]}, "run_times": ["a free atom's levels in PySCF, in r²SCAN and then Hartree–Fock, to choose its frozen core, 2 runs (1 atoms): 6 to 15 s each on 16 vCPUs (AMD EPYC).", "all-electron runs of a free atom in PySCF: a search of its configurations in r²SCAN, and then LDA, PBE0, ωB97M-V, Hartree–Fock, MP2 and CCSD(T), 2 runs (1 atoms): 42 to 74 s each on 16 vCPUs (AMD EPYC, Intel Xeon).", "all-electron runs of the pair at each distance in PySCF: a search of its configurations in r²SCAN, and then LDA, PBE0, ωB97M-V, Hartree–Fock, MP2 and CCSD(T) (2 atoms): 6,952 s on 32 vCPUs (AMD EPYC).", "a search of the pair's configurations, in all-electron Hartree–Fock in PySCF (2 atoms): 5,293 s on 16 vCPUs (AMD EPYC).", "all-electron runs of a free atom in PySCF, from each high-spin filling of its s and d orbitals: r²SCAN, LDA, PBE0, ωB97M-V, Hartree–Fock, MP2 and CCSD(T) (1 atoms): 57 s on 16 vCPUs (AMD EPYC).", "all-electron r²SCAN single points without spin in PySCF, of the pair and its atoms (2 atoms): 228 s on 16 vCPUs (Intel Xeon)."]}